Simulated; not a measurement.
{"formula": "CoSn3", "space_group": "I4_1/acd", "property": "Mössbauer parameters", "of": {"nucleus": "119Sn"}, "method": {"name": "r²SCAN", "program": "dft", "known_error": "In our tests its isomer shifts missed 27 measured ones by 0.12 mm/s on average, and its splittings were typically a quarter off, and too large for tin(II)."}, "notes": ["The parameters are for atoms at rest. Velocities are for the γ ray of 23.87 keV. The splitting has the sign of eQVzz, for the excited level's tabulated quadrupole moment Q of −132 mb (Stone, IAEA, INDC(NDS)-0833, 2021). A site's number counts its element's sites in the structure's order.", "The hyperfine field rests on the calculated magnetic order, leaves out its orbital and dipolar parts, and isn't given as a value. At Sb in Pd₂MnSb it was 15% too large (Phys. Rev. C 13, OSTI 7362589).", "The isomer shift is against CaSnO₃ or SnO₂, from the density at the nucleus by a straight line that is fitted to the measured shifts of 27 sites. How well it ranks similar crystals hasn't been tested.", "Spin–orbit coupling is left out, which can move the gradients at and beside Sn. In our tests it moved some heavy elements' by next to nothing, and Bi's in Bi₂Se₃ by over half.", "The gradients are those of the magnetic state, whose order, uneven filling of the orbitals or slight distortion can give a site a gradient or an asymmetry that the structure's symmetry forbids.", "The remaining notes are on the crystal's structure and ground state.", "r²SCAN puts the magnetic metals Cr, Fe and Co too low in energy beside many of their compounds, so one that has been made can seem unstable, most of all where that element is among its competing phases. r²SCAN puts grey tin, the reference for Sn, about 0.1 eV per atom too far below white tin, the metal (against the real difference in Mehl et al., arXiv:2010.07168). So a metal's formation energy can be about 0.1 eV too high for each Sn atom, as our fit to measured intermetallics also finds, with a wide scatter. That changes its energy above the hull only where elemental Sn is a competing phase.", "r²SCAN can give a metal moments that are too large, or that the real one lacks, and can choose the wrong order."], "values": {"sites": {"Sn1": {"isomer_shift_mm_per_s": 2.04, "quadrupole_splitting_mm_per_s": -1.01, "Vzz_1e21_V_per_m2": 11.3, "asymmetry": 0.72, "Vzz_axis": "along c", "contact_hyperfine_field_T": null}, "Sn2": {"isomer_shift_mm_per_s": 2.26, "quadrupole_splitting_mm_per_s": -1.1, "Vzz_1e21_V_per_m2": 12.8, "asymmetry": 0.49, "Vzz_axis": "at 83° to its shortest bond (to Co)", "contact_hyperfine_field_T": null}}, "mean_isomer_shift_mm_per_s": 2.19}, "structure": {"origin_choice": 2, "cell": {"a": 6.268, "c": 34.27}, "sites": [["Co", "16d", 0, 0.25, 0.3355], ["Sn", "16f", 0.162, 0.412, 0.125], ["Sn", "32g", 0.199, 0.0522, 0.0424]], "relaxed_in": "r²SCAN", "starting_structure": "a calculated one from the Materials Project"}, "ground_state": {"method": "r²SCAN", "program": "dft", "energy_above_hull_meV_per_atom": 91, "magnetic_order": "antiferromagnetic"}, "notes_on_the_results": {"notes": ["At Sn1 the calculation gives a contact hyperfine field of size 0.2 T.", "At Sn2 the calculation gives a contact hyperfine field of size 2.7 T.", "By Löwdin's projections, Sn1's valence shell holds 1.47 s and 2.64 p electrons, of which the p orbital along the axis of Vzz holds 0.80 electrons, and the two across it 0.92 each on average; Sn2's valence shell holds 1.52 s and 2.54 p electrons, of which the p orbital along the axis of Vzz holds 0.77 electrons, and the two across it 0.89 each on average. These counts move charge from anions to cations, so they compare only between sites with like neighbours, and to about 0.03 electron. In our tests an imbalance of under 0.2 electron followed the gradient poorly. In a few test crystals an s electron was worth about +3.6 mm/s of shift, and a p electron −0.4."]}, "run_times": {"this_property": ["r²SCAN single point with electric field gradients, 2 runs (32 atoms, spin-polarised): 94 s (100 k-points) and 4.0 min (144 k-points) on 16 vCPUs (AMD EPYC).", "r²SCAN single point (32 atoms, 128 k-points, spin-polarised): 2.9 min on 16 vCPUs (AMD EPYC).", "Together these used 2.3 vCPU-hours."]}}